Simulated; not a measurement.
{"formula": "C15H20N2O3", "space_group": "Cc", "property": "electric field gradients and quadrupole couplings", "method": {"name": "r²SCAN+rVV10", "program": "dft", "known_error": "In our tests on 74 crystals, 83 quadrupole couplings of various elements lay typically 10% from the measured ones, and within 25% four times in five, though small ones can be far off."}, "notes": ["The gradients are for atoms at rest. Vzz is the tensor's principal value of largest size. A coupling is the size of eQVzz/h, for the isotope's tabulated quadrupole moment Q (Stone, IAEA, INDC(NDS)-0833, 2021). A site's number counts its element's sites in the structure's order.", "Our tests had no ²H, and no ¹⁴N in a molecule. Where water or a CH₃, NH₃ or NH₄ group turns, a measured coupling is an average, and can be far smaller.", "The remaining notes are on the crystal's structure and ground state.", "In a crystal of molecules, the gap in r²SCAN+rVV10 was typically 35 to 45% narrower than by G₀W₀ in our tests."], "caution": "Some of these results are doubtful; see the notes after them.", "values": {"sites": {"C1": {"Vzz_1e21_V_per_m2": 3.25, "asymmetry": 0.14}, "C2": {"Vzz_1e21_V_per_m2": -3.26, "asymmetry": 0.77}, "C3": {"Vzz_1e21_V_per_m2": 1.68, "asymmetry": 0.47}, "C4": {"Vzz_1e21_V_per_m2": 2.43, "asymmetry": 0.4}, "C5": {"Vzz_1e21_V_per_m2": 2.66, "asymmetry": 0.2}, "C6": {"Vzz_1e21_V_per_m2": 3.42, "asymmetry": 0.15}, "C7": {"Vzz_1e21_V_per_m2": 3.63, "asymmetry": 0.31}, "C8": {"Vzz_1e21_V_per_m2": 3.32, "asymmetry": 0.07}, "C9": {"Vzz_1e21_V_per_m2": 2.92, "asymmetry": 0.83}, "C10": {"Vzz_1e21_V_per_m2": 2.56, "asymmetry": 0.25}, "C11": {"Vzz_1e21_V_per_m2": 0.7, "asymmetry": 0.46}, "C12": {"Vzz_1e21_V_per_m2": -3.35, "asymmetry": 0.81}, "C13": {"Vzz_1e21_V_per_m2": 3.24, "asymmetry": 0.1}, "C14": {"Vzz_1e21_V_per_m2": 3.31, "asymmetry": 0.25}, "C15": {"Vzz_1e21_V_per_m2": 1.64, "asymmetry": 0.49}, "H1": {"Vzz_1e21_V_per_m2": 2.95, "asymmetry": 0.09, "isotope": "2H", "quadrupole_coupling_size_MHz": 0.204, "highest_NQR_line_MHz": 0.158}, "H2": {"Vzz_1e21_V_per_m2": 2.77, "asymmetry": 0.08, "isotope": "2H", "quadrupole_coupling_size_MHz": 0.191, "highest_NQR_line_MHz": 0.147}, "H3": {"Vzz_1e21_V_per_m2": 2.66, "asymmetry": 0.08, "isotope": "2H", "quadrupole_coupling_size_MHz": 0.184, "highest_NQR_line_MHz": 0.141}, "H4": {"Vzz_1e21_V_per_m2": 2.59, "asymmetry": 0.07, "isotope": "2H", "quadrupole_coupling_size_MHz": 0.179, "highest_NQR_line_MHz": 0.137}, "H5": {"Vzz_1e21_V_per_m2": 3.36, "asymmetry": 0.14, "isotope": "2H", "quadrupole_coupling_size_MHz": 0.232, "highest_NQR_line_MHz": 0.182}, "H6": {"Vzz_1e21_V_per_m2": 2.68, "asymmetry": 0.07, "isotope": "2H", "quadrupole_coupling_size_MHz": 0.185, "highest_NQR_line_MHz": 0.142}, "H7": {"Vzz_1e21_V_per_m2": 2.88, "asymmetry": 0.07, "isotope": "2H", "quadrupole_coupling_size_MHz": 0.199, "highest_NQR_line_MHz": 0.153}, "H8": {"Vzz_1e21_V_per_m2": 1.91, "asymmetry": 0.25, "isotope": "2H", "quadrupole_coupling_size_MHz": 0.132, "highest_NQR_line_MHz": 0.107}, "H9": {"Vzz_1e21_V_per_m2": 2.81, "asymmetry": 0.04, "isotope": "2H", "quadrupole_coupling_size_MHz": 0.194, "highest_NQR_line_MHz": 0.148}, "H10": {"Vzz_1e21_V_per_m2": 2.87, "asymmetry": 0.08, "isotope": "2H", "quadrupole_coupling_size_MHz": 0.198, "highest_NQR_line_MHz": 0.152}, "H11": {"Vzz_1e21_V_per_m2": 2.83, "asymmetry": 0.1, "isotope": "2H", "quadrupole_coupling_size_MHz": 0.195, "highest_NQR_line_MHz": 0.151}, "H12": {"Vzz_1e21_V_per_m2": 2.87, "asymmetry": 0.04, "isotope": "2H", "quadrupole_coupling_size_MHz": 0.199, "highest_NQR_line_MHz": 0.151}, "H13": {"Vzz_1e21_V_per_m2": 3.57, "asymmetry": 0.14, "isotope": "2H", "quadrupole_coupling_size_MHz": 0.247, "highest_NQR_line_MHz": 0.194}, "H14": {"Vzz_1e21_V_per_m2": 2.9, "asymmetry": 0.03, "isotope": "2H", "quadrupole_coupling_size_MHz": 0.2, "highest_NQR_line_MHz": 0.152}, "H15": {"Vzz_1e21_V_per_m2": 2.71, "asymmetry": 0.03, "isotope": "2H", "quadrupole_coupling_size_MHz": 0.187, "highest_NQR_line_MHz": 0.142}, "H16": {"Vzz_1e21_V_per_m2": 2.73, "asymmetry": 0.03, "isotope": "2H", "quadrupole_coupling_size_MHz": 0.189, "highest_NQR_line_MHz": 0.143}, "H17": {"Vzz_1e21_V_per_m2": 2.66, "asymmetry": 0.08, "isotope": "2H", "quadrupole_coupling_size_MHz": 0.184, "highest_NQR_line_MHz": 0.142}, "H18": {"Vzz_1e21_V_per_m2": 2.93, "asymmetry": 0.1, "isotope": "2H", "quadrupole_coupling_size_MHz": 0.203, "highest_NQR_line_MHz": 0.157}, "H19": {"Vzz_1e21_V_per_m2": 2.6, "asymmetry": 0.1, "isotope": "2H", "quadrupole_coupling_size_MHz": 0.18, "highest_NQR_line_MHz": 0.139}, "H20": {"Vzz_1e21_V_per_m2": 2.81, "asymmetry": 0.09, "isotope": "2H", "quadrupole_coupling_size_MHz": 0.194, "highest_NQR_line_MHz": 0.15}, "O1": {"Vzz_1e21_V_per_m2": -11.8, "asymmetry": 0.79, "isotope": "17O", "quadrupole_coupling_size_MHz": 7.3, "highest_NQR_line_MHz": 2.0}, "O2": {"Vzz_1e21_V_per_m2": -13.1, "asymmetry": 0.85, "isotope": "17O", "quadrupole_coupling_size_MHz": 8.11, "highest_NQR_line_MHz": 2.2}, "O3": {"Vzz_1e21_V_per_m2": -13.4, "asymmetry": 0.46, "isotope": "17O", "quadrupole_coupling_size_MHz": 8.26, "highest_NQR_line_MHz": 2.39}, "N1": {"Vzz_1e21_V_per_m2": 3.15, "asymmetry": 0.51, "Vzz_axis": "at 89° to the line to its nearest atom, an H", "isotope": "14N", "quadrupole_coupling_size_MHz": 1.55, "highest_NQR_line_MHz": 1.36}, "N2": {"Vzz_1e21_V_per_m2": -8.99, "asymmetry": 0.03, "Vzz_axis": "at 89° to its shortest bond (to C)", "isotope": "14N", "quadrupole_coupling_size_MHz": 4.44, "highest_NQR_line_MHz": 3.36}}}, "structure": {"cell": {"a": 6.545, "b": 12.605, "c": 16.529, "beta": 94.12}, "sites": [["C", "4a", 0, 0.0566, 0], ["C", "4a", 0.0104, 0.374, 0.2728], ["C", "4a", 0.0484, 0.3854, 0.3546], ["C", "4a", 0.0642, 0.3381, 0.9225], ["C", "4a", 0.0972, 0.3406, 0.7775], ["C", "4a", 0.1372, 0.3979, 0.5245], ["C", "4a", 0.1648, 0.3323, 0.007], ["C", "4a", 0.1839, 0.3313, 0.8562], ["C", "4a", 0.2504, 0.4069, 0.3879], ["C", "4a", 0.2674, 0.1368, 0.3293], ["C", "4a", 0.2912, 0.1298, 0.1782], ["C", "4a", 0.3554, 0.4034, 0.2509], ["C", "4a", 0.3537, 0.1469, 0.4081], ["C", "4a", 0.3868, 0.1423, 0.2628], ["C", "4a", 0.4039, 0.4165, 0.3319], ["H", "4a", 0.0618, 0.0687, 0.8522], ["H", "4a", 0.06, -0.0094, 0.9664], ["H", "4a", 0.0265, 0.4632, 0.5235], ["H", "4a", 0.0568, 0.3236, 0.5108], ["H", "4a", 0.0559, 0.1649, 0.5869], ["H", "4a", 0.1034, 0.1248, 0.9978], ["H", "4a", 0.1036, 0.1248, 0.3184], ["H", "4a", 0.1303, 0.3681, 0.1593], ["H", "4a", 0.1265, 0.1449, 0.176], ["H", "4a", 0.1919, 0.3327, 0.7265], ["H", "4a", 0.2114, 0.392, 0.5853], ["H", "4a", 0.2574, 0.1445, 0.4588], ["H", "4a", 0.2953, 0.1556, 0.5934], ["H", "4a", 0.3468, 0.3183, 0.8683], ["H", "4a", 0.312, 0.0488, 0.156], ["H", "4a", 0.3578, 0.1843, 0.1361], ["H", "4a", 0.3596, 0.143, 0.7441], ["H", "4a", 0.4232, 0.1231, 0.8933], ["H", "4a", 0.4702, 0.4062, 0.2068], ["H", "4a", 0.4951, 0.4691, 0.5625], ["O", "4a", 0.0515, 0.3445, 0.0656], ["O", "4a", 0.1752, 0.1529, 0.6252], ["O", "4a", 0.3546, 0.3173, 0.0145], ["N", "4a", 0.1618, 0.3828, 0.2218], ["N", "4a", 0.2939, 0.4169, 0.4679]], "relaxed_in": "r²SCAN+rVV10", "starting_structure": "a measured one from the Crystallography Open Database"}, "ground_state": {"method": "r²SCAN+rVV10", "program": "dft", "energy_above_hull_meV_per_atom": 134, "magnetic_order": "none"}, "notes_on_the_results": {"notes": ["By Löwdin's projections, N1's p orbital along the axis of Vzz holds 1.18 electrons, and the two across it 1.39 each on average; N2's p orbital along the axis of Vzz holds 1.57 electrons, and the two across it 1.17 each on average. These counts move charge from anions to cations, so they compare only between sites with like neighbours, and to about 0.03 electron. In our tests such counts followed large changes of a gradient, but not always those of about 10%.", "Where the asymmetry is near 1, Vzz's sign and axis say little.", "The remaining notes are on the crystal's structure and ground state.", "Its volume ends 6% smaller than in the measured structure from which it began. The calculation leaves out thermal and zero-point expansion."]}, "run_times": {"this_property": ["r²SCAN+rVV10 single point with electric field gradients (80 atoms, 75 k-points): 50 s on 16 vCPUs (Intel Xeon).", "r²SCAN+rVV10 single point (80 atoms, 75 k-points): 45 s on 16 vCPUs (AMD EPYC).", "Together these used 25 vCPU-minutes."]}}